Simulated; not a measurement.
{"formula": "MgPd3Sn2", "space_group": "C2/m", "property": "relaxed structure and formation energy", "method": {"name": "r²SCAN", "program": "dft", "known_error": "On alloys and other crystals with few anions or none in our tests, it missed measured formation enthalpies by 0.05 eV per atom and volumes by 1.5% on average. Its competing phases and elements may have used any of our builds. Put on one zero, their energies agreed within 0.13 meV per atom in nine of ten, but about one magnetic run in fifty ended in another state."}, "notes": ["The values with spin–orbit coupling rest on a further run, with no atom moved. All the others leave it out.", "The hull is built from a list of measured and predicted phases of these elements, in the same method. Most of those were relaxed by a learned potential and then loosely by DFT, which in a few left the potential's cell as it was.", "In our tests the cohesive energies of 22 transition metals missed by 0.4 eV per atom on average, and a compound carries its elements' errors in proportion.", "The states at the Fermi level are averaged over about 0.1 eV.", "A label such as Mg1 counts that element's sites, in the structure's order.", "The formation energy is relative to hcp Mg, fcc Pd (ferromagnetic in r²SCAN, unlike the real metal; the moments lower that metal by about 10 meV per Pd atom) and grey Sn.", "Our list of phases has no other structure of this formula, so none was compared.", "r²SCAN puts grey tin, the reference for Sn, about 0.1 eV per atom too far below white tin, the metal (against the real difference in Mehl et al., arXiv:2010.07168). So a metal's formation energy can be about 0.1 eV too high for each Sn atom, as our fit to measured intermetallics also finds, with a wide scatter. That changes its energy above the hull only where elemental Sn is a competing phase."], "caution": "Some of these results are doubtful; see the notes after them.", "structure": {"cell": {"a": 18.36, "b": 4.276, "c": 8.653, "beta": 94.22}, "sites": [["Mg", "2a", 0, 0, 0], ["Mg", "4i", 0.1997, 0, 0.7221], ["Pd", "2d", 0, 0.5, 0.5], ["Pd", "4i", 0.0407, 0, 0.3098], ["Pd", "4i", 0.2302, 0, 0.3972], ["Pd", "4i", 0.3044, 0, 0.0859], ["Pd", "4i", 0.4265, 0, 0.8935], ["Sn", "4i", 0.1636, 0, 0.1097], ["Sn", "4i", 0.3628, 0, 0.5801], ["Sn", "4i", 0.4392, 0, 0.2203]], "relaxed_in": "r²SCAN", "before_relaxation": {"source": "a guess, made by putting other elements into a known structure and scaling its cell", "space_group": "C2/m", "cell": {"a": 17.643, "b": 4.168, "c": 10.077, "beta": 105.33}, "sites": [["Mg", "2a", 0, 0, 0], ["Mg", "4i", 0.17, 0, 0.7143], ["Pd", "2d", 0, 0.5, 0.5], ["Pd", "4i", 0.0421, 0, 0.3279], ["Pd", "4i", 0.2151, 0, 0.3978], ["Pd", "4i", 0.317, 0, 0.0384], ["Pd", "4i", 0.3927, 0, 0.8136], ["Sn", "4i", 0.1889, 0, 0.1278], ["Sn", "4i", 0.3617, 0, 0.5419], ["Sn", "4i", 0.4547, 0, 0.2204]]}}, "values": {"formation_energy_eV_per_atom": -0.517, "energy_above_hull_meV_per_atom": 95, "cohesive_energy_eV_per_atom": 3.94, "band_gap_eV": 0.0, "states_at_fermi_level_per_eV_per_atom": 0.28, "unenhanced_sommerfeld_coefficient_mJ_per_K2_per_mol_of_atoms": 0.66, "density_g_per_cm3": 8.54, "volume_Å3_per_atom": 18.82, "magnetic_order": "none", "formation_energy_with_spin_orbit_eV_per_atom": -0.511, "band_gap_with_spin_orbit_eV": 0.0, "states_at_fermi_level_with_spin_orbit_per_eV_per_atom": 0.28, "dimensions_of_bonding": 3, "is_polar": false, "nearest_neighbours_Å": {"Pd–Sn": 2.59, "Mg–Pd": 2.66}, "neighbours": {"Mg1": "6 Pd (4 at 2.66 and 2 at 2.73 Å) and 6 Sn (2 at 3.08 and 4 at 3.12 Å)", "Mg2": "5 Pd (2 at 2.71, 2 at 2.74 and 1 at 2.91 Å) and 8 Sn at 3.32 to 3.53 Å", "Pd1": "4 Sn (2 at 2.59 and 2 at 2.66 Å) and 4 Pd at 2.83 Å", "Pd2": "1 Mg at 2.73 Å, 4 Pd (2 at 2.83 and 2 at 2.86 Å) and 5 Sn (2 at 2.89, 2 at 2.90 and 1 at 2.94 Å)", "Pd3": "4 Sn (1 at 2.69, 2 at 2.75 and 1 at 2.80 Å), 3 Mg (2 at 2.74 and 1 at 2.91 Å) and 3 Pd (2 at 2.84 and 1 at 3.11 Å)", "Pd4": "4 Sn (1 at 2.61, 1 at 2.66 and 2 at 2.82 Å), 2 Mg at 2.71 Å and 4 Pd (1 at 2.89, 1 at 3.11 and 2 at 3.21 Å)", "Pd5": "2 Mg at 2.66 Å, 5 Sn at 2.70 to 2.87 Å and 3 Pd (2 at 2.86 and 1 at 2.89 Å)", "Sn1": "7 Pd at 2.61 to 2.94 Å and 1 Mg at 3.08 Å [3 more Mg at 3.47 to 3.53 Å]", "Sn2": "7 Pd at 2.66 to 2.89 Å, 3 Mg (1 at 3.32 and 2 at 3.51 Å) and 3 Sn (2 at 3.49 and 1 at 3.51 Å)", "Sn3": "6 Pd at 2.59 to 2.90 Å and 4 Mg (2 at 3.12 and 2 at 3.39 Å)"}, "lowest_mixture_of_other_formulas": [{"formula": "MgPd2Sn", "space_group": "Fm-3m", "share_of_atoms": 0.667, "formation_energy_eV_per_atom": -0.666, "structure_is_from": "the Materials Project"}, {"formula": "PdSn", "space_group": "Pnma", "share_of_atoms": 0.333, "formation_energy_eV_per_atom": -0.503, "structure_is_from": "the Materials Project"}], "energy_above_that_mixture_meV_per_atom": 95}, "notes_on_the_results": {"notes": ["DFT reaches this structure both by itself and after a learned potential has taken the relaxation's first steps. No distortion of lower symmetry was looked for, except any that an order of spins or orbitals brings, so the crystal may be unstable against one.", "The crystal's relaxation moved far from the starting structure.", "No lower state came from starting with parallel spins.", "Its electrons could fill whole bands, but these overlap the next by at least 1.78 eV."]}, "run_times": {"relaxation_and_ground_state": ["The learned potential PET-MAD, first guess at the structure, which DFT may not use (18 atoms): 14 s on 4 vCPUs (AMD EPYC).", "r²SCAN single point, 2 runs (18 atoms, 36 k-points, spin-polarised): 51 to 55 s each on 4 vCPUs (Intel Xeon).", "r²SCAN single point, 4 runs (18 atoms): from 7 s (108 k-points, light settings) to 36 s (270 k-points) on 16 vCPUs (Intel Xeon), summing to 70 s.", "r²SCAN relaxation, 4 runs (18 atoms): from 6 s (60 k-points, 2 steps) to 44 s (270 k-points, 5 steps) on 16 vCPUs, summing to 1.8 min.", "r²SCAN single point with band energies (18 atoms, 162 k-points, bands at 196 k-points): 74 s on 16 vCPUs (Intel Xeon).", "r²SCAN single point with density of states (18 atoms, 80 k-points, 640-point k-mesh for the density of states): 27 s on 16 vCPUs (Intel Xeon).", "r²SCAN+SOC single point with density of states (18 atoms, 80 k-points, 640-point k-mesh for the density of states): 2.4 min on 16 vCPUs (Intel Xeon).", "Together these used 2.0 vCPU-hours."]}}